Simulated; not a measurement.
{"formula": "C24H26N4", "space_group": "P-1", "property": "Bader charges", "method": {"name": "r²SCAN+rVV10, with Bader's analysis of an all-electron density by linearised augmented plane waves (LAPW), on the structure that was relaxed by PAW", "program": "dft", "known_error": "We give no figure for the error by LAPW, which is used since the crystal has a C–C bond under 1.3 Å. How the electrons of a short C–C bond, triple or double, are divided between its two carbons is sensitive to the method and the basis, so those carbons' own charges are less sure than an element's mean."}, "notes": ["Sites are numbered by element in the order of the structure's list, and are given only where an element's atoms differ by 0.05 e or more.", "A Bader charge is not an oxidation state: in a salt it's usually smaller, and in an alloy it also counts how the atoms share the space.", "Our own script averages the atoms' charges, and gives any maximum of the density on a bond between two like atoms of a non-metal or metalloid to those atoms.", "The remaining notes are on the crystal's structure and ground state.", "In a crystal of molecules, the gap in r²SCAN+rVV10 was typically 35 to 45% narrower than by G₀W₀ in our tests."], "structure": {"cell": {"a": 7.476, "b": 7.639, "c": 9.391, "alpha": 101.61, "beta": 110.32, "gamma": 95.86}, "sites": [["C", "2i", -0.0003, -0.0017, 0.2073], ["C", "2i", 0.0494, 0.1732, 0.1974], ["C", "2i", 0.0941, 0.3584, 0.7651], ["C", "2i", 0.1014, 0.9457, 0.3451], ["C", "2i", 0.1734, 0.7269, 0.5017], ["C", "2i", 0.2473, 0.0826, 0.4663], ["C", "2i", 0.2815, 0.2539, 0.4437], ["C", "2i", 0.3232, 0.6071, 0.177], ["C", "2i", 0.3772, 0.7227, 0.1222], ["C", "2i", 0.4395, 0.8613, 0.0603], ["C", "2i", 0.4529, 0.0447, 0.1321], ["C", "2i", 0.4873, 0.8184, 0.9269], ["H", "2i", 0.0275, 0.7875, 0.9094], ["H", "2i", 0.0714, 0.3779, 0.8758], ["H", "2i", 0.1166, 0.0956, 0.8907], ["H", "2i", 0.0959, 0.4882, 0.7342], ["H", "2i", 0.1283, 0.5826, 0.4868], ["H", "2i", 0.153, 0.8046, 0.6046], ["H", "2i", 0.2357, 0.319, 0.7834], ["H", "2i", 0.2749, 0.5052, 0.2279], ["H", "2i", 0.3284, 0.7516, 0.5226], ["H", "2i", 0.3315, 0.057, 0.5772], ["H", "2i", 0.392, 0.3592, 0.5382], ["H", "2i", 0.4143, 0.0776, 0.234], ["H", "2i", 0.4788, 0.6771, 0.8716], ["N", "2i", 0.0614, 0.7755, 0.3599], ["N", "2i", 0.1878, 0.303, 0.3119]], "relaxed_in": "r²SCAN+rVV10", "starting_structure": "a measured one from the Crystallography Open Database"}, "values": {"mean_charges_e": {"C": 0.16, "H": 0.05, "N": -1.26}, "charges_of_unlike_sites_e": {"C1": -0.05, "C2": 0.53, "C3": 0.39, "C4": 0.52, "C5": 0.39, "C6": -0.04, "C7": 0.53, "C8": -0.03, "C9": -0.41, "C10": 0.07, "C11": 0.0, "C12": -0.01, "H1": 0.03, "H2": 0.02, "H3": 0.04, "H4": 0.03, "H5": 0.03, "H6": 0.02, "H7": 0.02, "H8": 0.27, "H9": 0.01, "H10": 0.04, "H11": 0.03, "H12": 0.06, "H13": 0.05}, "mean_basin_volumes_Å3": {"C": 11.0, "H": 6.4, "N": 12.9}}, "ground_state": {"method": "r²SCAN+rVV10", "program": "dft", "energy_above_hull_meV_per_atom": 234, "magnetic_order": "none"}, "notes_on_the_results": {"notes": ["The remaining notes are on the crystal's structure and ground state.", "Its volume ends 7% smaller than in the measured structure from which it began. The calculation leaves out thermal and zero-point expansion."]}, "run_times": {"this_property": ["r²SCAN+rVV10 all-electron LAPW single point with Bader charges (54 atoms, 96 k-points): 4.3 min on 16 vCPUs (Intel Xeon)."]}}